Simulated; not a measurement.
{"formula": "Sr2PtZn3Ga4", "space_group": "P-4m2", "property": "plasma frequency and Fermi velocity", "method": {"name": "r²SCAN", "program": "The DFT code and BoltzTraP2 26.3.1", "known_error": "In our tests on 28 metals, its plasma frequencies missed the measured ones by 13% in the median and were mostly too high, most of all in the magnets Fe and FeSn, at 1.7 and 2.6 times the measured."}, "notes": ["BoltzTraP2 interpolated the bands from 1650 irreducible k-points. The sums over the Fermi surface are at 300 K, without spin–orbit coupling. The plasma frequency is Drude's, unscreened. All electrons are taken to have one mean free path λ, which isn't calculated. Correlations that make electrons heavier are left out."], "structure": {"cell": {"a": 4.345, "c": 10.636}, "sites": [["Sr", "2g", 0, 0.5, 0.2464], ["Pt", "1a", 0, 0, 0], ["Zn", "1b", 0.5, 0.5, 0], ["Zn", "2g", 0, 0.5, 0.6342], ["Ga", "1c", 0.5, 0.5, 0.5], ["Ga", "1d", 0, 0, 0.5], ["Ga", "2g", 0, 0.5, 0.8762]], "relaxed_in": "r²SCAN", "starting_structure": "a calculated one from the Alexandria database"}, "values": {"plasma_frequency_eV": 5.44, "rms_fermi_velocity_1e5_m_per_s": 7.42, "resistivity_times_mean_free_path_1e-16_ohm_m2": 12.9, "lowest_plasma_frequency_eV": 3.81, "highest_plasma_frequency_eV": 6.1, "resistivity_times_mean_free_path_along_best_axis_1e-16_ohm_m2": 10.1, "resistivity_times_mean_free_path_along_worst_axis_1e-16_ohm_m2": 28.5}, "ground_state": {"method": "r²SCAN", "program": "dft", "energy_above_hull_meV_per_atom": 52, "magnetic_order": "none"}, "notes_on_the_results": {"notes": ["The plasma frequency is 6.10 eV in the ab plane and 3.81 along c, with a root mean square of 5.44. On their own k-mesh, these sums have 0.41 states per eV and atom at the Fermi level.", "The resistivity times λ is 10.1 × 10⁻¹⁶ Ω m² in the ab plane and 28.5 along c, with a harmonic mean of 12.9."]}, "run_times": {"this_property": ["r²SCAN single point with band energies (10 atoms, 256 k-points, bands at 50 k-points): 32 s on 4 vCPUs (AMD EPYC).", "r²SCAN single point with band energies, 8 runs (10 atoms, 256 k-points): from 14 s (bands at 115 k-points) to 57 s (bands at 1,650 k-points) on 16 vCPUs, summing to 4.5 min.", "BoltzTraP2, band interpolation and Boltzmann transport, 5 runs (10 atoms, 6 bands): from 7 s (50 irreducible k-points) to 23 s (1,650 irreducible k-points) on 4 vCPUs (Intel Xeon), summing to 59 s.", "Together these used 78 vCPU-minutes."]}}